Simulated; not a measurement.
{"formula": "Tl3AgMn2Cl8", "space_group": "P-3m1", "property": "orbital make-up of the electronic states", "method": {"name": "r²SCAN+U+rVV10 (U = 1.7 eV on Mn), with Löwdin's projections of the states", "program": "our DFT code", "known_error": "In our tests on eleven compounds of Cr to Ni, VASP's U, which acts on other orbitals than our DFT code's, gave the d states 1 to 9 points more of the valence edge, in one made the lowest empty state another band's, and moved the d states' centre up by up to 0.4 eV and the anion's p down by up to 0.6 in the five where those were compared, while another choice of orbitals often changes a share by 10 to 60% of itself."}, "notes": ["Our DFT code projects the states on free atoms' orbitals, made orthogonal by Löwdin's method, and our own script averages over energy, so counts and shares are approximate.", "A shell's centre is the mean energy of the middle 80% of its filled states, over all its element's atoms, and its marks are the means around their 10% and 90% points. Its count includes its share of the bonds, so a formally empty shell has one too.", "Energies are from the valence-band top, and states are counted down to −12 eV, or −17 for Tl 6s, Tl 6p and Cl 3p. A shell may have gaps between its marks, so its centre is a mean and needn't be a level. Weight in a distant band can pull a mark far out, and the centre too.", "The U lowers the filled states of the shell that it acts on and raises the empty ones, so these figures depend on its size.", "The shares of the highest filled and the lowest empty state are means over any states that are degenerate with them. Those within 0.3 eV can differ, since a flatter band nearby can outweigh that state.", "The rest of the states lies in shells that aren't named, such as most elements' outer s, or in no orbital, as between the atoms. Most metals' empty p shells aren't projected on, so their neighbours' counts and shares take in part of that weight.", "These states are calculated without spin–orbit coupling, which would split Tl 6p.", "The remaining notes are on the crystal's structure and ground state.", "In our tests on five chlorides and bromides, the gap in r²SCAN with a U was up to 1.5 eV too narrow.", "With spin–orbit coupling a gap in r²SCAN+U+rVV10 is usually too narrow, so it needn't be nearer the real one than the gap without.", "r²SCAN+U+rVV10 can choose the wrong magnetic order, or give one to a crystal that really has none."], "caution": "The crystal's structure or ground state is in some doubt; see the notes after the results.", "structure": {"cell": {"a": 7.098, "c": 9.047}, "sites": [["Tl", "1a", 0, 0, 0], ["Tl", "2d", "1/3", "2/3", 0.396], ["Ag", "1b", 0, 0, 0.5], ["Mn", "2d", "1/3", "2/3", 0.8154], ["Cl", "2d", "1/3", "2/3", 0.0701], ["Cl", "6i", 0.1624, 0.8376, 0.6973]], "relaxed_in": "r²SCAN+U+rVV10 (U = 1.7 eV on Mn)", "starting_structure": "a calculated one from the Alexandria database"}, "values": {"filled_shells": {"Tl 6s": {"electrons_per_atom": 2.0, "centre_eV": -3.98, "lower_mark_eV": -5.2, "upper_mark_eV": -1.6}, "Tl 6p": {"electrons_per_atom": 0.7, "centre_eV": null, "lower_mark_eV": null, "upper_mark_eV": -1.8}, "Ag 4d": {"electrons_per_atom": 9.9, "centre_eV": -1.96, "lower_mark_eV": -3.9, "upper_mark_eV": -0.6}, "Mn 3d": {"electrons_per_atom": 5.2, "centre_eV": -3.02, "lower_mark_eV": -4.6, "upper_mark_eV": -1.0}, "Cl 3p": {"electrons_per_atom": 5.6, "centre_eV": -2.62, "lower_mark_eV": -4.6, "upper_mark_eV": -1.2}}, "shares_within_0.3_eV_of_the_valence_band_top_percent": {"Cl 3p": 49, "Ag 4d": 33, "Mn 3d": 15, "the rest": 3}, "shares_within_0.3_eV_of_the_conduction_band_bottom_percent": {"Tl 6p": 74, "Cl 3p": 6, "Mn 3d": 5, "Tl 6s": 1, "the rest": 14}, "shares_of_the_highest_filled_state_percent": {"Cl 3p": 53, "Ag 4d": 30, "Mn 3d": 15, "the rest": 2}, "shares_of_the_lowest_empty_state_percent": {"Tl 6p": 76, "Cl 3p": 6, "Mn 3d": 1, "Tl 6s": 1, "the rest": 16}}, "ground_state": {"method": "r²SCAN+U+rVV10", "program": "our DFT code", "energy_above_hull_meV_per_atom": 90, "magnetic_order": "antiferromagnetic"}, "notes_on_the_results": {"notes": ["Part of Tl 6p lies far down, among the s bands, which pull its lower mark down to −15.0 eV, and can pull its centre too, which comes out at −5.21 eV, so neither is given as a value.", "The remaining notes are on the crystal's structure and ground state.", "The ground state's band edges weren't searched for again with spin–orbit coupling, so its gap with that may be too wide."]}, "run_times": {"this_property": ["Our DFT code, r²SCAN+U+rVV10 single point with density of states (28 atoms, 36 k-points, 240-point k-mesh for the density of states, spin-polarised): 8.3 min on 16 vCPUs (Intel Xeon)."]}}